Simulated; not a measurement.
{"formula": "CuAgAu", "space_group": "P2_1/m", "property": "Mössbauer parameters", "of": {"nucleus": "197Au"}, "method": {"name": "r²SCAN", "program": "dft", "known_error": "Those of linear gold(I) were 11 to 38% too small, and those of square-planar gold(III) up to 1.9 mm/s off, most of all where the measured one is near zero."}, "notes": ["Spin–orbit coupling is left out, which can move the gradients at and beside Au. In our tests it moved some heavy elements' by next to nothing, and Bi's in Bi₂Se₃ by over half."], "structure": {"cell": {"a": 2.818, "b": 4.148, "c": 8.073, "beta": 99.92}, "sites": [["Cu", "2e", 0.0381, 0.25, 0.0825], ["Ag", "2e", 0.2068, 0.25, 0.4136], ["Au", "2e", 0.3952, 0.25, 0.787]], "relaxed_in": "r²SCAN", "starting_structure": "a calculated one from the Alexandria database"}, "values": {"sites": {"Au": {"isomer_shift_mm_per_s": null, "quadrupole_splitting_mm_per_s": -1.46, "Vzz_1e21_V_per_m2": -13.8, "asymmetry": 0.02, "Vzz_axis": "along a (towards a neighbouring Au)"}}}, "ground_state": {"method": "r²SCAN", "program": "dft", "energy_above_hull_meV_per_atom": 39, "magnetic_order": "none"}, "notes_on_the_results": {"notes": ["The parameters are for atoms at rest. Velocities are for the γ ray of 77.3 keV. The splitting has the sign of eQVzz, for the ground level's tabulated quadrupole moment Q of +547 mb (Stone, IAEA, INDC(NDS)-0833, 2021).", "At Au the isomer shift comes out as +1.36 mm/s.", "By Löwdin's projections in the DFT code, Au's d orbitals hold 9.77 electrons, and dxy + dx²−y² − (dxz + dyz)/2 − dz² is +0.03, with z along the axis of Vzz. These counts move charge from anions to cations, so they compare only between sites with like neighbours, and to about 0.03 electron. A positive imbalance makes Vzz more positive, but uneven p orbitals, which aren't counted, often outweigh it.", "The isomer shift is against a source in Pt, from the density at the nucleus by a straight line that is fitted to the measured shifts of 12 sites. It misses those by nearly a fifth of their range, so the shift isn't given as a value."]}, "run_times": {"this_property": ["r²SCAN single point with electric field gradients (6 atoms, 4,416 k-points): 73 s on 16 vCPUs (Intel Xeon).", "r²SCAN single point with electric field gradients on a coarser k-mesh as a check (6 atoms, 2,002 k-points): 47 s on 4 vCPUs (Intel Xeon).", "r²SCAN single point (6 atoms, 972 k-points): 53 s on 4 vCPUs (AMD EPYC).", "Together these used 26 vCPU-minutes."]}}